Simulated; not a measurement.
{"formula": "Ti2MoAl3", "space_group": "Cmmm", "property": "magnetic ground state among collinear orders", "method": {"name": "r²SCAN", "program": "dft", "known_error": "On metals with no moment on V to Ni or in an f shell in our tests, it told rightly whether a magnet has a net moment or is an antiferromagnet in 4 of 7, gave moments to 7 of 18 that have no magnetic order, and made weak magnets' moments several times too large. Its competing phases and elements may have used any of our builds. Put on one zero, their energies agreed within 0.13 meV per atom in nine of ten, but about one magnetic run in fifty ended in another state."}, "notes": ["The moments are spins alone, and a site's is that within a sphere whose radius is about 0.4 of its atom's shortest bond.", "The polarisation is averaged over about 0.1 eV."], "caution": "Some of these results are doubtful; see the notes after them.", "structure": {"cell": {"a": 4.051, "b": 11.006, "c": 4.201}, "sites": [["Ti", "4i", 0, 0.3384, 0], ["Mo", "2a", 0, 0, 0], ["Al", "2c", 0.5, 0, 0.5], ["Al", "4j", 0, 0.1645, 0.5]], "relaxed_in": "r²SCAN", "starting_structure": "a calculated one from the Alexandria database"}, "values": {"magnetic_order": "ferrimagnetic", "kind_of_order_is_decided_in_this_method": false, "net_moment_μB_per_formula_unit": 0.27, "magnetisation_T": 0.033, "site_moments_μB": {"Ti": 0.2, "Mo": -0.19}, "spin_polarisation_at_fermi_level_percent": 5, "list_of_orders": [{"order": "the ground state's order (spins opposed in all of the Mo–Ti pairs at 2.70 Å)", "energy_meV_per_magnetic_atom": 0}, {"order": "no moments", "energy_meV_per_magnetic_atom": 3.1}]}, "ground_state": {"method": "r²SCAN", "program": "dft", "energy_above_hull_meV_per_atom": 35}, "notes_on_the_results": {"notes": ["Another order lies about as low in the rougher runs, and the net moment is small, so the kind of order isn't decided.", "By their coarse meshes of k-points, the list's energies can be several meV off.", "Spins are opposed in all of the Mo–Ti pairs at 2.70 Å and in none of the Ti–Ti pairs at 2.81 Å. DFT often gives a metal weak moments that the real one lacks, so this one's may not be real.", "This is the lowest state found from 14 collinear starts. The list's distances and energies, per Ti or Mo atom, are from rougher runs with fewer k-points, on the structure relaxed from parallel spins. Some spins of a parallel start turned over by themselves, so there is no relaxed parallel state to compare with."]}}